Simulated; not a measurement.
{"formula": "Cd4TeSeS2", "space_group": "I-42m", "property": "point defect", "of": {"defect": "Li on Cd's site"}, "method": {"name": "HSE06 supercell at one k-point, with the atoms held where r²SCAN+rVV10 left them after a search in PBEsol, and corrected for its size", "program": "VASP 6.6.1, with our DFT code for the band gap and the permittivities, and pydefect 0.10.1 for the correction", "known_error": "Only two deep acceptors' levels were checked, which were 0.06 and 0.13 eV deeper than measured."}, "notes": ["Charges from +1 to −1 were calculated, in a supercell of 48 atoms whose images lie 11.4 Å apart. There, at one mean-value k-point, away from Γ, VASP relaxed ten defect structures with PBEsol, and then, with r²SCAN+rVV10, the best at each charge that the defect held. A relaxation stops, often at its first step in the second functional, once it is predicted to gain under 4 meV more in the first or 8 meV in the second, and that gain is counted. One that runs out of steps may have up to 50 meV left. The size correction (after Kumagai and Oba) uses a static permittivity of 9.8.", "Only the nearest neighbours are listed, so longer bonds may be left out.", "A shallow level's depth isn't the hybrid's own, since the model takes its mass and permittivity from the study in r²SCAN.", "The remaining notes are on the crystal's structure and ground state.", "Without spin–orbit coupling, a narrow gap in r²SCAN+rVV10 of a compound of Sb, Te, Hg or Tl can be too wide as well as too narrow.", "With spin–orbit coupling a gap in r²SCAN+rVV10 is usually too narrow, so it needn't be nearer the real one than the gap without."], "caution": "Some of these results are doubtful; see the notes after them.", "values": {"host_band_gap_eV": 1.59, "stable_charges": [0, -1], "transition_levels": [{"charges": "0/-1", "above_valence_band_eV": 0.09, "below_conduction_band_eV": 1.5, "kind": "shallow acceptor"}]}, "structure": {"cell": {"a": 6.09, "c": 12.104}, "sites": [["Cd", "8i", 0.2392, 0.2392, 0.3644], ["Te", "2a", 0, 0, 0], ["Se", "2b", 0, 0, 0.5], ["S", "4d", 0, 0.5, 0.25]], "relaxed_in": "r²SCAN+rVV10", "starting_structure": "a calculated one from the Alexandria database"}, "ground_state": {"method": "r²SCAN+rVV10", "program": "our DFT code", "energy_above_hull_meV_per_atom": 24, "magnetic_order": "none"}, "notes_on_the_results": {"notes": ["VASP then ran HSE06 on three of the defect's structures and on the perfect cell, with the atoms held. Those are the states that were stable in r²SCAN or might become so, and the hybrid hasn't tested any other charge. The valence-band top is the perfect cell's highest level, moved by r²SCAN's step from its k-point to the true top, and the gap of 1.6 eV is HSE06's by our DFT code. These values leave out spin–orbit coupling, which narrows the ground state's gap by 0.14 eV.", "As the Fermi level rises through the gap, the defect's charge goes from 0 to −1. (0/−1) is shallow: no deeper state of its hole was found, and a hydrogen-like model with a calculated band mass of 0.65 free-electron masses binds it by roughly 0.092 eV. No positive state was found to be stable in the gap (though +1 misses by under 0.01 eV).", "Counting from the valence-band top, the study from r²SCAN+rVV10's energies, in the same gap, has (0/−1) shallow, about 0.092 eV from the valence-band top by a hydrogen-like model.", "At a charge of −1, it has 2 S at 2.46 Å, 1 Se at 2.54 Å and 1 Te at 2.73 Å, where Cd had 2 S at 2.56 Å, 1 Se at 2.63 Å and 1 Te at 2.78 Å.", "In HSE06 some of the charge is in a band at a charge of 0, so that state is left out.", "These further numbers aren't settled. A state at a charge of 0 isn't counted, since some of the charge is in a band. If it is counted, then by HSE06's own states, at +1, 0 and −1, (0/−1) lies 0.22 eV above the valence-band top. The energy of so spread a hole depends on the cell. At its one k-point, the perfect crystal's highest filled level lies 0.08 eV below the valence-band top, and the hole gains up to 0.10 eV by exchange with itself."]}, "run_times": {"this_property": ["Our DFT code, r²SCAN single point, 2 runs (8 atoms): 6 s (75 k-points) and 24 s (200 k-points) on 4 vCPUs.", "Our DFT code, r²SCAN single point with band energies, 3 runs (8 atoms, 75 k-points): from 10 s (bands at 4 k-points) to 15 s (bands at 3 k-points) on 4 vCPUs (Intel Xeon), summing to 36 s.", "Our DFT code, HSE06 single point (8 atoms, 75 k-points): 44 s on 16 vCPUs (AMD EPYC).", "Our DFT code, r²SCAN DFPT Γ-point phonons, permittivity and Born charges with their ground state (8 atoms, 5×5×5 k-mesh, 8×8×8 k-mesh for the density and further k-points of its own for the field's response): 2.3 min on 16 vCPUs (AMD EPYC).", "pydefect, finite-size charge corrections, 11 runs: 2 to 3 s each on 4 vCPUs, summing to 31 s.", "Its runs, timed or not, include those on the perfect crystal, and the semilocal search for the defect's structures."]}}